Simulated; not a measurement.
{"formula": "InAs", "space_group": "F-43m", "property": "point defect", "of": {"defect": "V on In's site"}, "method": {"name": "HSE06 supercell at one k-point, with the atoms relaxed from where r²SCAN+rVV10 left them after a search in PBEsol, and corrected for its size, with r²SCAN+rVV10's changes of energy in a larger supercell of 128 atoms", "program": "VASP 6.6.1, with our DFT code for the band gap and the permittivities, and pydefect 0.10.1 for the correction", "known_error": "Twelve levels of V to Ni in five semiconductors, none an oxide or halide, lay 0.2 eV too near the valence band on average and up to 0.75; those tests had no larger supercell and no relaxation in the hybrid."}, "notes": ["Charges from +2 to −2 were calculated, in a supercell of 54 atoms whose images lie 12.9 Å apart. There, at one mean-value k-point, away from Γ, VASP relaxed 23 defect structures with PBEsol, and then, with r²SCAN+rVV10, the best at each charge that the defect held. A relaxation stops, often at its first step in the second functional, once it is predicted to gain under 4 meV more in the first or 8 meV in the second, and that gain is counted. One that runs out of steps may have up to 50 meV left. The size correction (after Kumagai and Oba) uses a static permittivity of 14.9, from our DFT code's perturbation theory with r²SCAN. That functional gives this crystal a direct gap of only 0.15 eV, so the permittivity is a rough one, from a coarse k-mesh that avoids the points of high symmetry.", "VASP then relaxed the perfect cell and four of the defect's structures in HSE06, on the same lattice but without dispersion forces. The perfect cell's atoms hardly moved. The valence-band top is the perfect cell's highest level, moved by r²SCAN's step from its k-point to the true top, and the gap of 0.4 eV is HSE06's by our DFT code.", "Where V has a partly filled d or f shell, its levels are less sure, since its starting structures and spins are r²SCAN's, and a hybrid too can misplace such a shell.", "Only the nearest neighbours are listed, so longer bonds may be left out."], "caution": "The crystal's structure or ground state is in some doubt; see the notes after the results.", "values": {"host_band_gap_eV": 0.43, "stable_charges": [0], "transition_levels": []}, "structure": {"cell": {"a": 6.082}, "sites": [["In", "4a", 0, 0, 0], ["As", "4c", 0.25, 0.25, 0.25]], "relaxed_in": "r²SCAN+rVV10", "starting_structure": "a measured one from the Crystallography Open Database"}, "ground_state": {"method": "r²SCAN+rVV10", "program": "our DFT code", "energy_above_hull_meV_per_atom": 0, "magnetic_order": "none"}, "notes_on_the_results": {"notes": ["With r²SCAN+rVV10, VASP also relaxed the states that are stable or nearly so in a larger supercell, of 128 atoms whose images lie 17.2 Å apart, and corrected them likewise. That changed their energies by −0.01 eV at 0. HSE06 wasn't run in that cell, and its energies at those charges are given the same changes.", "The defect is neutral at every Fermi level, with no level found in the gap. No positive state was found to be stable in the gap. No negative state was found to be stable in the gap.", "Counting from the valence-band top, the study from r²SCAN+rVV10's energies, in the same gap, has no level in the gap.", "At a charge of 0, with two unpaired electrons and 88% of the atoms' spin on one V, it has 4 As at 2.51 Å, where In had 4 As at 2.63 Å.", "The defect's own relaxation in HSE06 gained 0.00 eV at +2, 0.01 eV at 0, 0.05 eV at −1 and 0.03 eV at −2.", "The remaining notes are on the crystal's structure and ground state.", "In r²SCAN+rVV10, a gap as narrow as this crystal's is often half the real one, or less."]}, "run_times": {"this_property": ["Our DFT code, r²SCAN single point, 2 runs (2 atoms): 2 s (6×6×6 k-mesh) and 6 s (9×9×9 k-mesh) on 4 vCPUs (AMD EPYC 9R45).", "Our DFT code, r²SCAN single point with band energies, 4 runs (2 atoms, 7×7×7 k-mesh): from 3 s (bands at 2 k-points) to 5 s (bands at 4 k-points) on 4 vCPUs, summing to 16 s.", "Our DFT code, HSE06 single point with band energies, 2 runs (2 atoms, 7×7×7 k-mesh): 5 s (bands at 1 k-point) and 17 s (bands at 2 k-points) on 16 vCPUs (AMD EPYC).", "Our DFT code, r²SCAN DFPT permittivity and Born charges with their ground state (2 atoms, 5×5×5 k-mesh): 16 s on 4 vCPUs (Intel Xeon Platinum 8488C).", "Our DFT code, r²SCAN DFPT Γ-point phonons with their ground state (2 atoms, 5×5×5 k-mesh): 31 s on 4 vCPUs (Intel Xeon Platinum 8259CL).", "pydefect, finite-size charge corrections, 24 runs: 2 to 3 s each on 4 vCPUs, summing to 50 s.", "Its runs, timed or not, include those on the perfect crystal, and the semilocal search for the defect's structures."]}}